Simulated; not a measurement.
{"formula": "Ca2Zn2Bi3", "space_group": "C2/m", "property": "relaxed structure and formation energy", "method": {"name": "r²SCAN+rVV10", "program": "our DFT code", "known_error": "On compounds with a large volume per atom in our tests, it missed measured formation enthalpies by 0.06 eV per atom and volumes by 1.7% on average."}, "notes": ["The hull is built from a list of measured and predicted phases of these elements, in the same method. Most of those were relaxed by a learned potential and then loosely by DFT, which in a few left the potential's cell as it was.", "Without spin–orbit coupling, which lowers free atoms of Tl, Pb, Bi and Po, the cohesive energy is too high.", "A label such as Ca1 counts that element's sites, in the structure's order.", "The formation energy is relative to fcc Ca, hcp Zn and rhombohedral Bi.", "Our list of phases has no other structure of this formula, so none was compared."], "caution": "Some of these results are doubtful; see the notes after them.", "values": {"formation_energy_eV_per_atom": -0.535, "energy_above_hull_meV_per_atom": 40, "cohesive_energy_eV_per_atom": 2.74, "band_gap_eV": 0.0, "states_at_fermi_level_per_eV_per_atom": 0.019, "unenhanced_sommerfeld_coefficient_mJ_per_K2_per_mol_of_atoms": 0.04, "density_g_per_cm3": 7.19, "volume_Å3_per_atom": 27.65, "magnetic_order": "none", "formation_energy_with_spin_orbit_eV_per_atom": -0.516, "band_gap_with_spin_orbit_eV": 0.0, "states_at_fermi_level_with_spin_orbit_per_eV_per_atom": 0.05, "dimensions_of_bonding": 3, "is_polar": false, "nearest_neighbours_Å": {"Zn–Bi": 2.76, "Ca–Bi": 3.17}, "neighbours": {"Ca1": "7 Bi at 3.30 to 3.52 Å and 3 Zn (2 at 3.34 and 1 at 3.39 Å) [1 more Bi at 3.99 Å]", "Ca2": "6 Bi (2 at 3.17, 3 at 3.22 and 1 at 3.24 Å) and 3 Zn (2 at 3.62 and 1 at 3.69 Å)", "Zn1": "4 Bi (1 at 2.76, 2 at 2.80 and 1 at 2.91 Å), 3 Zn (2 at 3.37 and 1 at 3.41 Å) and 3 Ca (1 at 3.39 and 2 at 3.62 Å)", "Zn2": "4 Bi (2 at 2.78, 1 at 2.81 and 1 at 2.82 Å), 3 Ca (2 at 3.34 and 1 at 3.69 Å) and 2 Zn at 3.37 Å", "Bi1": "4 Zn (1 at 2.76, 2 at 2.78 and 1 at 2.91 Å) and 3 Ca (2 at 3.17 and 1 at 3.24 Å)", "Bi2": "3 Zn (2 at 2.80 and 1 at 2.82 Å) and 4 Ca (1 at 3.22, 2 at 3.30 and 1 at 3.40 Å)", "Bi3": "1 Zn at 2.81 Å, 1 Bi at 3.00 Å and 6 Ca (2 at 3.22, 2 at 3.35 and 2 at 3.52 Å)"}, "lowest_mixture_of_other_formulas": [{"formula": "Ca9Zn4Bi9", "space_group": "Pbam", "share_of_atoms": 0.667, "formation_energy_eV_per_atom": -0.812, "structure_is_from": "the Materials Project"}, {"formula": "Ca4Zn51", "space_group": "R-3", "share_of_atoms": 0.177, "formation_energy_eV_per_atom": -0.193, "structure_is_from": "the Materials Project"}, {"formula": "Bi", "share_of_atoms": 0.156}], "energy_above_that_mixture_meV_per_atom": 40}, "structure": {"cell": {"a": 16.794, "b": 4.592, "c": 12.43, "beta": 126.14}, "sites": [["Ca", "4i", 0.0863, 0, 0.4315], ["Ca", "4i", 0.2418, 0, 0.8404], ["Zn", "4i", 0.0946, 0, 0.1658], ["Zn", "4i", 0.4602, 0, 0.192], ["Bi", "4i", 0.1167, 0, 0.9627], ["Bi", "4i", 0.3337, 0, 0.6745], ["Bi", "4i", 0.4033, 0, 0.364]], "relaxed_in": "r²SCAN+rVV10", "before_relaxation": {"source": "a calculated one from the Alexandria database", "space_group": "C2/m", "cell": {"a": 16.958, "b": 4.71, "c": 12.548, "beta": 126.47}, "sites": [["Ca", "4i", 0.0782, 0, 0.422], ["Ca", "4i", 0.2432, 0, 0.8414], ["Zn", "4i", 0.0996, 0, 0.1722], ["Zn", "4i", 0.4584, 0, 0.1933], ["Bi", "4i", 0.1161, 0, 0.9615], ["Bi", "4i", 0.33, 0, 0.6675], ["Bi", "4i", 0.3994, 0, 0.3656]]}}, "notes_on_the_results": {"notes": ["DFT reaches this structure both by itself and after a learned potential has taken the relaxation's first steps. No distortion of lower symmetry was looked for, except any that an order of spins or orbitals brings, so the crystal may be unstable against one.", "The values with spin–orbit coupling rest on a further run, with no atom moved. All the others leave it out. In our tests on six compounds, our DFT code and VASP differed by 0.01 eV per atom on average in the coupling's effect on the formation energy. The coupling's change in the states at the Fermi level is only rough, above all near a band's edge, since its tetrahedra aren't corrected for the bands' curvature.", "The states at the Fermi level are averaged over about 0.1 eV. The mesh of k-points doesn't resolve so few, so they and the Sommerfeld coefficient are only rough.", "No moments survive from a start with parallel spins.", "Any gap is under 0.05 eV, as the valence and conduction bands touch or nearly do.", "With spin–orbit coupling it has no gap, as the valence and conduction bands overlap by at least 0.35 eV. Without it there is none, as they touch.", "Its bands, in r²SCAN+rVV10, touch or overlap only slightly, and that functional can close a real gap."]}, "run_times": {"relaxation_and_ground_state": ["The learned potential PET-MAD, first guess at the structure, which DFT may not use (14 atoms): 14 s on 4 vCPUs (Intel Xeon).", "Our DFT code, r²SCAN+rVV10 single point, 2 runs (14 atoms, spin-polarised): 49 s (30 k-points) and 52 s (24 k-points) on 4 vCPUs (AMD EPYC).", "Our DFT code, r²SCAN+rVV10 single point, 5 runs (14 atoms): from 12 s (160 k-points) to 30 s (108 k-points, spin-polarised, light settings) on 16 vCPUs, summing to 88 s.", "Our DFT code, r²SCAN+rVV10 relaxation, 2 runs (14 atoms): 1.8 min (40 k-points, 7 steps) and 2.8 min (108 k-points, 8 steps) on 16 vCPUs (AMD EPYC).", "Our DFT code, r²SCAN+rVV10 single point with band energies, 3 runs (14 atoms, 120 k-points): from 11 s (bands at 20 k-points) to 76 s (bands at 169 k-points) on 16 vCPUs, summing to 1.8 min.", "Our DFT code, r²SCAN+rVV10 single point with density of states (14 atoms, 60 k-points, 480-point k-mesh for the density of states): 36 s on 16 vCPUs (Intel Xeon).", "Our DFT code, r²SCAN+rVV10+SOC single point with density of states (14 atoms, 60 k-points, 480-point k-mesh for the density of states): 4.5 min on 16 vCPUs (AMD EPYC).", "Our DFT code, r²SCAN+rVV10+SOC single point with band energies (14 atoms, 60 k-points, bands at 11 k-points): 2.9 min on 16 vCPUs (AMD EPYC).", "Together these used 4.3 vCPU-hours."]}}